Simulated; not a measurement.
{"formula": "NaCrSi2O6", "space_group": "C2/c", "property": "relaxed structure and ground state", "method": {"name": "BEEF-vdW", "program": "VASP 6.6.1", "in_general": "The crystal is relaxed with density functional theory in VASP, a plane-wave PAW code, using BEEF-vdW, a nonlocal van der Waals functional that was trained on molecules, solids and surfaces, with spin. DFT starts from a learned potential's guess (PET-MAD or PET-OMat) where that lies near the starting structure, and from the starting structure too where the guess goes far. A few collinear magnetic orders are tried wherever a moment survives, and the relaxation keeps the starting symmetry unless such an order lowers it. All this is at 0 K, for perfectly ordered crystals, without zero-point energy, spin–orbit coupling or a Hubbard U. VASP gives the energies, forces and stresses, and our own optimiser moves the atoms and the cell, with the stress corrected for the finite cutoff."}, "values": {"volume_Å3_per_atom": 10.89, "density_g_per_cm3": 3.46, "formation_energy_eV_per_atom": -2.492, "band_gap_eV": 2.22, "least_direct_gap_eV": 2.22, "magnetic_order": "antiferromagnetic", "net_spin_moment_μB_per_formula_unit": 0.0, "largest_atomic_spin_moment_μB": 2.41}, "structure": {"cell": {"a": 9.733, "b": 8.804, "c": 5.333, "beta": 107.56}, "sites": [["Na", "4e", 0, 0.2008, 0.25], ["Cr", "4e", 0, 0.5939, 0.25], ["Si", "8f", 0.2079, 0.0912, 0.7671], ["O", "8f", 0.1145, 0.4197, 0.1372], ["O", "8f", 0.139, 0.2575, 0.6955], ["O", "8f", 0.1479, 0.0095, 0.9922]], "relaxed_in": "BEEF-vdW", "starting_structure": "a measured one from the Crystallography Open Database", "before_relaxation": {"space_group": "C2/c", "cell": {"a": 9.572, "b": 8.709, "c": 5.268, "beta": 107.5}, "sites": [["Na", "4e", 0, 0.2001, 0.25], ["Cr", "4e", 0, 0.5923, 0.25], ["Si", "8f", 0.2074, 0.0918, 0.7657], ["O", "8f", 0.1137, 0.4216, 0.1366], ["O", "8f", 0.1395, 0.2589, 0.6967], ["O", "8f", 0.1471, 0.0095, 0.9908]]}}, "measured": ["Measured at an unlisted temperature: a = 9.572 Å, b = 8.709 Å, c = 5.268 Å and β = 107.50° (Origlieri et al., American Mineralogist 88, 1025, 2003; COD 9003044). The relaxed volume is 4.0% larger. In the measured cell, the relaxed fractional coordinates put every atom within 0.02 Å of its measured place."], "notes_on_the_results": {"notes": ["Relaxed NaCrSi₂O₆: space group C2/c, 20 atoms in the primitive cell, 10.89 Å³ per atom, 3.46 g/cm³", "Neighbours: Na has 8 O (6 at 2.39 to 2.46 and 2 at 2.83 Å). Cr has 6 O (2 at 1.97, 2 at 2.03 and 2 at 2.09 Å) [CrO₆ octahedron, angles 81 to 97°]. Si has 4 O (1 at 1.61, 2 at 1.65 and 1 at 1.66 Å) [SiO₄ tetrahedron, angles 105 to 117°]. O1 has 1 Si at 1.65 Å, 2 Cr at 2.03 and 2.09 Å and 1 Na at 2.39 Å. O2 has 1 Si at 1.61 Å, 1 Cr at 1.97 Å (Si–O–Cr 146°) and 1 Na at 2.41 Å. O3 has 2 Si at 1.65 and 1.66 Å (140° apart) and 2 Na at 2.46 and 2.83 Å. The shortest Na–Si distance is 3.04 Å, Si–Si 3.11 Å, Cr–Cr 3.14 Å, Cr–Si 3.21 Å and Na–Cr 3.22 Å.", "Formation energy: −2.492 eV per atom, from bcc Na (space group Im-3m), antiferromagnetic bcc Cr (space group Im-3m), Si (space group Fd-3m) and O₂ molecules.", "Magnetism: antiferromagnetic, with no net moment. Spins are opposed in all of the Cr–Cr pairs at 3.14 Å. The spins form alternating (001) layers, 2.5 Å apart. The moments within atomic spheres, whose radii are about 0.4 of each atom's shortest bond and so grow with it, are Cr ±2.41 μB.", "This is the lowest state found from 11 collinear starts. On the structure relaxed from parallel spins, rougher runs with fewer k-points give the states these energies in meV per Cr, by the share of Cr–Cr pairs that are opposed: this order (all at 3.15 Å and all at 5.52 Å), −0.5; half at 3.15 Å and half at 5.52 Å, −0.4; parallel, 0; all at 3.15 Å and half at 5.52 Å, +1.1. With each relaxed and with the full k-points, this state lies 1.0 meV per Cr below parallel spins. The list leaves out further states, from +1.2 up.", "Band gap (BEEF-vdW): 2.22 eV, direct, at the zone-boundary point k = (0, 0, 0.5). Here k is in the reciprocal axes of the conventional cell."]}, "run_times": {"this_calculation": ["VASP, BEEF-vdW single point, 17 runs: from 35 s (20 atoms, 24 k-points, light settings) to 3.7 min (40 atoms, 12 k-points, spin-polarised, light settings) on 32 vCPUs (AMD EPYC), summing to 40 min.", "The learned potential PET-OMat, finite-difference Hessian to precondition DFT's relaxation, 2 runs (20 atoms): 9 to 10 s each on 4 vCPUs (AMD EPYC).", "VASP, BEEF-vdW relaxation, 2 runs (20 atoms, spin-polarised): 4.2 min (24 k-points, 4 steps) and 6.0 min (96 k-points, 3 steps) on 32 vCPUs (AMD EPYC).", "VASP, BEEF-vdW single point with band energies (20 atoms, 96 k-points, bands at 158 k-points, spin-polarised): 6.7 min on 32 vCPUs (Intel Xeon).", "Together these used 30 vCPU-hours."]}}